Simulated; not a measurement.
{"formula": "NaSr3RhO6", "space_group": "R-3c", "property": "relaxed structure and formation energy", "method": {"name": "r²SCAN", "program": "dft", "known_error": "On oxides and halides in our tests, it missed measured formation enthalpies by 0.07 eV per atom and volumes by 1% on average. Its competing phases and elements may have used any of our builds. Put on one zero, their energies agreed within 0.13 meV per atom in nine of ten, but about one magnetic run in fifty ended in another state."}, "notes": ["A learned potential took the relaxation's first steps, and DFT finished it. No distortion of lower symmetry was looked for, except any that an order of spins or orbitals brings, so the crystal may be unstable against one.", "The hull is built from a list of measured and predicted phases of these elements, in the same method. Most of those were relaxed by a learned potential and then loosely by DFT, which in a few left the potential's cell as it was.", "In our tests the cohesive energies of 22 transition metals missed by 0.4 eV per atom on average, and a compound carries its elements' errors in proportion.", "The formation energy is relative to bcc Na, fcc Sr (ferromagnetic in r²SCAN, unlike the real metal; the moments lower that metal by about 8 meV per Sr atom), fcc Rh and O₂ molecules.", "Our list of phases has no other structure of this formula, so none was compared.", "Without a U, r²SCAN can turn an insulating oxide or halide with moments into a metal.", "The calculation leaves out spin–orbit coupling, which is strong on Rh, and can change or remove the moments, and with them the order and any gap.", "r²SCAN can give a metal moments that are too large, or that the real one lacks, and can choose the wrong order."], "caution": "Some of these results are doubtful; see the notes after them.", "structure": {"cell": {"a": 9.604, "c": 11.505}, "sites": [["Na", "6a", 0, 0, 0.25], ["Sr", "18e", 0.36, 0, 0.25], ["Rh", "6b", 0, 0, 0], ["O", "36f", 0.0229, 0.1784, 0.4]], "relaxed_in": "r²SCAN", "before_relaxation": {"source": "a guess, made by putting other elements into another crystal's structure, and relaxing or resizing it with learned potentials", "space_group": "R-3c", "cell": {"a": 9.573, "c": 11.495}, "sites": [["Na", "6a", 0, 0, 0.25], ["Sr", "18e", 0.3602, 0, 0.25], ["Rh", "6b", 0, 0, 0], ["O", "36f", 0.0216, 0.1783, 0.3993]]}}, "values": {"formation_energy_eV_per_atom": -2.269, "energy_above_hull_meV_per_atom": 0, "cohesive_energy_eV_per_atom": 4.9, "band_gap_eV": 0.0, "states_at_fermi_level_per_eV_per_atom": 0.19, "unenhanced_sommerfeld_coefficient_mJ_per_K2_per_mol_of_atoms": 0.44, "density_g_per_cm3": 5.26, "volume_Å3_per_atom": 13.92, "magnetic_order": "ferromagnetic", "kind_of_order_is_decided_in_this_method": false, "net_moment_μB_per_formula_unit": 2.0, "dimensions_of_bonding": 3, "is_polar": false, "nearest_neighbours_Å": {"Rh–O": 1.98, "Na–O": 2.36, "Sr–O": 2.54}, "neighbours": {"Na": "6 O at 2.36 Å [distorted NaO₆ trigonal prism]", "Sr": "8 O at 2.54 to 2.75 Å", "Rh": "6 O at 1.98 Å [RhO₆ octahedron]", "O": "1 Rh at 1.98 Å, 1 Na at 2.36 Å and 4 Sr at 2.54 to 2.75 Å"}, "shortest_distances_of_other_pairs_Å": {"Na–Rh": 2.88, "Sr–Rh": 3.23, "Na–Sr": 3.46, "Sr–Sr": 3.63}, "lowest_mixture_of_other_formulas": [{"formula": "NaSr11Rh3O18", "space_group": "P321", "share_of_atoms": 0.75, "formation_energy_eV_per_atom": -2.428, "structure_is_by_analogy": true}, {"formula": "Na3RhO4", "space_group": "C2/m", "share_of_atoms": 0.182, "formation_energy_eV_per_atom": -1.4, "structure_is_from": "our own calculations"}, {"formula": "SrO2", "space_group": "C2/c", "share_of_atoms": 0.068, "formation_energy_eV_per_atom": -2.097, "structure_is_from": "OQMD"}], "energy_above_that_mixture_meV_per_atom": -51}, "notes_on_the_results": {"notes": ["The states at the Fermi level are averaged over about 0.1 eV. Its bands overlap so little that this average may be what gives it most of them, so they and the Sommerfeld coefficient are only rough.", "Through its 6 O, Na shares faces with 2 Rh, edges with 9 Sr, and corners with 6 Sr. Through its 8 O, Sr shares faces with 4 Sr and 2 Rh, edges with 3 Na and 4 Sr, and corners with 2 Na, 4 Sr and 2 Rh. Through its 6 O, Rh shares faces with 2 Na and 6 Sr, and corners with 6 Sr.", "The SrO₂ in the mixture lies 9 meV per atom below a measured form, which is in space group I4/mmm (COD 1010114).", "The relaxed crystal is itself among the listed phases, one built by analogy with a form of NaBa₃RhO₆.", "The magnetic order is undecided, since the lowest states are too close to rank with confidence.", "A distortion to a lower symmetry strains the crystal by up to 0.8% and shifts atoms by up to 0.04 Å, which is averaged out in the structure that is given. Before that averaging, Rh has 6 O (2 at 1.94, 3 at 2.00 and 1 at 2.01 Å).", "It has no gap, as the valence and conduction bands overlap, by at least 0.05 eV."]}, "run_times": {"relaxation_and_ground_state": ["The learned potential PET-MAD, first guess at the structure, which DFT may not use (22 atoms): 11 s on 4 vCPUs (AMD EPYC).", "r²SCAN single point, 4 runs (22 atoms): from 10 s (54 k-points, light settings) to 33 s (54 k-points, spin-polarised, light settings) on 4 vCPUs, summing to 80 s.", "r²SCAN single point, 18 runs (spin-polarised): from 7 s (22 atoms, 128 k-points, light settings) to 4.7 min (88 atoms, 128 k-points) on 16 vCPUs, summing to 18 min.", "r²SCAN relaxation, 5 runs (spin-polarised): from 17 s (22 atoms, 128 k-points, 5 steps) to 8.0 min (88 atoms, 128 k-points, 5 steps) on 16 vCPUs (AMD EPYC), summing to 15 min.", "r²SCAN single point with band energies, 4 runs (22 atoms, 288 k-points, spin-polarised): from 26 s (bands at 15 k-points) to 68 s (bands at 216 k-points) on 16 vCPUs, summing to 3.0 min.", "Together these used 9.7 vCPU-hours."]}}